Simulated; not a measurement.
{"formula": "Y2Co(SO4)2(TeO3)2", "space_group": "P-1", "property": "vacancy", "of": {"defect": "Y vacancy", "charge": 0}, "method": {"name": "r²SCAN+U (U = 2.3 eV on Co) supercell, relaxed in a fixed cell", "program": "dft", "known_error": ""}, "notes": ["It is in a ferromagnetic supercell of 105 atoms that repeats every 10.9 Å.", "In the compound the chemical potential of Y is at most its element's, and wherever it is lower, the vacancy costs less by as much.", "Only the neutral defect was calculated, though in a crystal with a gap a charged one may cost less.", "The values leave out spin–orbit coupling.", "The remaining notes are on the crystal's structure and ground state.", "In our tests on oxides, the gap in r²SCAN with a U missed measured ones by 0.5 eV on average, and was about as often too wide as too narrow.", "r²SCAN+U can choose the wrong magnetic order, or give one to a crystal that really has none."], "caution": "The crystal's structure or ground state is in some doubt; see the notes after the results.", "structure": {"cell": {"a": 5.264, "b": 7.811, "c": 8.091, "alpha": 64.54, "beta": 72.82, "gamma": 85.86}, "sites": [["Y", "2i", 0.0813, 0.2517, 0.5181], ["Co", "1a", 0, 0, 0], ["Te", "2i", 0.5156, 0.2731, 0.8386], ["S", "2i", 0.2332, 0.7548, 0.7488], ["O", "2i", 0.0929, 0.5943, 0.7552], ["O", "2i", 0.1301, 0.7748, 0.929], ["O", "2i", 0.1796, 0.9254, 0.5859], ["O", "2i", 0.2498, 0.5612, 0.3963], ["O", "2i", 0.2526, 0.9228, 0.169], ["O", "2i", 0.276, 0.1942, 0.7491], ["O", "2i", 0.4789, 0.2711, 0.2865]], "relaxed_in": "r²SCAN+U (U = 2.3 eV on Co)", "starting_structure": "a calculated one from the Materials Cloud three-dimensional crystals database, as copied in the data set Massive Atomic Diversity"}, "values": {"formation_energy_with_its_atom_put_in_its_element_eV": 13.47, "element_as": "hcp Y (space group P6_3/mmc, ferromagnetic in r²SCAN, unlike the real metal; the moments lower that metal by about 40 meV per Y atom)", "change_of_net_moment_muB": 3.0}, "ground_state": {"method": "r²SCAN+U", "program": "dft", "energy_above_hull_meV_per_atom": 0, "magnetic_order": "ferromagnetic", "kind_of_order_is_decided_in_this_method": false}, "notes_on_the_results": {"notes": ["Relaxing moves the nearest atoms: 8 O by 0.12 to 0.34 Å outwards. The distances that shorten by 0.4 Å or more, to under 3.6 Å, are 1 O–Te from 3.26 to 2.74 Å and 1 O–O from 3.96 to 3.55 Å.", "The crystal's gap in r²SCAN+U is 3.66 eV, and the vacancy leaves 6.0 empty states in it, about 1.1 eV above the valence band (from 0.9 to 1.4 eV in this cell), and 3.0 empty states in it, about 2.2 eV above the valence band, and 3.0 empty states in it, about 3.0 eV above the valence band.", "If Y's charge in the crystal is +3, as was assumed, its vacancy leaves three holes. A U can hold them on single atoms, so relaxations were started with them on chosen atoms, and with none chosen. In the lowest, they go partly to 1 Co at 3.4 Å, 1 Co at 5.5 Å and 1 Co at 5.6 Å from the empty site. The moment within those atoms' spheres is 3.0 μB, against 2.6 in the crystal. Of the three starts, one ended in that state. The start on 1 Co at 5.5 Å, 1 Co at 5.6 Å and 1 Co at 5.8 Å ended with them on 1 Co at 3.4 Å, 1 Co at 5.5 Å and 1 Co at 5.6 Å, 0.16 eV higher, and with a net moment of 16.0 μB in the cell against the lowest's 18.0. The start with none chosen ended with them on 1 Co at 3.4 Å, 1 Co at 5.5 Å and 1 Co at 5.6 Å, 0.29 eV higher, and with a net moment of 12.0 μB in the cell against the lowest's 18.0. No start put a lone hole on a single anion. Other placements may be lower.", "A learned potential (PET-OMat) gave DFT its first guess, and found no other low minimum by pushing the atoms around this vacancy. Four further starting structures for DFT had a new bond between two of the vacancy's anions, or one anion moved into the empty site. Those gave no clearly lower form. Also relaxed: the same site from a starting structure with an anion in the empty site, 4.89 eV higher (its largest move is O's 3.00 Å and its shortest new contact is O–O at 2.04 Å).", "The remaining notes are on the crystal's structure and ground state.", "The magnetic order is undecided, since the lowest states are too close to rank with confidence."]}, "run_times": {"this_property": ["The learned potential PET-OMat, relaxations of a supercell with a vacancy (104 atoms, 1 defect position): 3.2 min on 16 vCPUs (AMD EPYC).", "r²SCAN+U relaxation in a fixed cell, 16 runs (6 k-points, spin-polarised): from 2.8 min (104 atoms, 10 steps) to 31 min (104 atoms, 18 steps) on 16 vCPUs, summing to 2.5 h.", "r²SCAN+U single point, 3 runs (spin-polarised): from 12 s (21 atoms, 60 k-points) to 3.4 min (104 atoms, 12 k-points) on 16 vCPUs, summing to 3.8 min.", "Together these used 43 vCPU-hours.", "Its runs, timed or not, include those on the perfect crystal, but not any shared ones behind its element's energy."]}}